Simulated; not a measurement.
{"formula": "HfTi2Sn", "space_group": "Cmcm", "property": "magnetic ground state among collinear orders", "method": {"name": "r²SCAN", "program": "dft", "known_error": "On metals with no moment on V to Ni or in an f shell in our tests, it told rightly whether a magnet has a net moment or is an antiferromagnet in 4 of 7, gave moments to 7 of 18 that have no magnetic order, and made weak magnets' moments several times too large. Its competing phases and elements may have used any of our builds. Put on one zero, their energies agreed within 0.13 meV per atom in nine of ten, but about one magnetic run in fifty ended in another state."}, "notes": ["The moments are spins alone, and a site's is that within a sphere whose radius is about 0.4 of its atom's shortest bond.", "A label such as Ti1 counts that element's sites, in the structure's order.", "The values with spin–orbit coupling rest on a further run, with no atom moved and the spins started along c. All the others leave it out."], "caution": "Some of these results are doubtful; see the notes after them.", "values": {"magnetic_order": "antiferromagnetic", "kind_of_order_is_decided_in_this_method": false, "net_moment_μB_per_formula_unit": 0.0, "site_moments_μB": {"Ti1": [0.46, -0.46]}, "with_spin_orbit": {"sizes_of_spin_moments_μB": {"Ti": {"from": 0.0, "to": 0.47}}}, "without_it_on_the_same_k_points": {"sizes_of_spin_moments_μB": {"Ti": {"from": 0.0, "to": 0.47}}}, "list_of_orders": [{"order": "the ground state's order (spins opposed in all of the Ti1–Ti1 pairs at 2.83 Å)", "energy_meV_per_magnetic_atom": -2.7}, {"order": "spins opposed in all of the Ti2–Ti2 pairs at 2.85 Å (0.2 μB on only half of the Ti)", "energy_meV_per_magnetic_atom": -0.9}, {"order": "no moments", "energy_meV_per_magnetic_atom": 0}]}, "structure": {"cell": {"a": 3.967, "b": 19.963, "c": 3.99}, "sites": [["Hf", "4c", 0, 0.1971, 0.25], ["Ti", "4c", 0, 0.5513, 0.25], ["Ti", "4c", 0, 0.9484, 0.25], ["Sn", "4c", 0, 0.3428, 0.25]], "relaxed_in": "r²SCAN", "starting_structure": "a calculated one from the Alexandria database"}, "ground_state": {"method": "r²SCAN", "program": "dft", "energy_above_hull_meV_per_atom": 11}, "notes_on_the_results": {"notes": ["By their coarse meshes of k-points, the list's energies can be several meV off.", "The magnetic order is undecided, since the lowest states are too close to rank with confidence. The values are for one of them. Spins are opposed in all of the Ti1–Ti1 pairs at 2.86 Å and in all at 3.97 Å. The spins form alternating (112) layers, 1.8 Å apart. Only some starts reach its moments, and DFT often gives such a metal moments that the real one lacks, so this one's may not be real.", "This is the lowest state found from 23 collinear starts. The list's distances and energies, per magnetic atom, are from rougher runs with fewer k-points, on the structure relaxed from parallel spins. With the two compared states relaxed and with the full k-points, this state lies 3.8 meV per magnetic atom below the state without moments. The atoms that count as magnetic here are half of the Ti."]}}